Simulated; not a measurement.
{"property": "core-level binding energies and their shifts (XPS)", "surface": "bare Mo(110)", "species": "SiMe3(NHSiMe3) (hexamethyldisilazane), adsorbed whole. 2 of its C are each bonded to 1 Mo of the surface; its N is bonded to 1 Mo of the surface.", "structure_from": "r²SCAN+rVV10 in our DFT code relaxed it, after a search with a learned potential. It's the lowest structure found in which the adsorbate stays whole, and its reactions, which may lead lower, weren't searched for. In that functional it lies at -1.08 eV from the clean slab and the free adsorbate.", "series": ["Core levels after adsorption of trimethylsilyl compounds, Me3SiX, on bare Mo(110), changing the group X", "Core levels after adsorption of SiMe3(NHSiMe3) on the close-packed faces of bare metals, changing the metal", "Core levels after adsorption of SiMe3(NHSiMe3) on the metals, nitrides and oxides that meet in selective deposition, changing the surface"], "slab": "The slab was cut from the bulk crystal, with 4 atomic layers. The lowest 2 are held at the bulk's places. Here its cell has 64 Mo, 2 Si, 6 C, 19 H and N in all, on 1.12 nm², which makes 0.89 of the added species per nm².", "definition": "A binding energy is the energy that takes one electron out of that atom's core shell, with the other electrons relaxed and the nuclei held, as in the main line of an X-ray photoelectron spectrum (XPS). It counts from the Fermi level. For a shift from a gas, the clean face's work function is added. A shift is this line less the other, so that a positive one is a higher binding energy. Its initial-state part is the change in the depth of the shell's Kohn–Sham level without a hole, and its final-state part is the rest, which is negative where the hole is better screened. Satellites, multiplets and vibrations are left out.", "method": "Plane-wave PAW DFT in VASP 6.6.1, in r²SCAN, RPBE and PBEsol, all on that one structure, with a cutoff of 450 eV, real-space projectors, Gaussian smearing of 0.15 eV, a Γ-centred 3×3 mesh, and the Coulomb kernel cut off across the vacuum. The PAW files are Mo_sv, Si_GW, C, H and N_GW. Each energy is the difference of two self-consistent total energies, with and without the hole (ΔSCF). The hole is spherical and has no spin, and the rest of the core is frozen. The runs have no spin. The electron goes to the Fermi level. Our own classical correction, for a charge and its mirror image with the calculated dipole, takes out the repulsion of the hole's periodic images. Charges are Bader's, from critic2, and count the hole's own. They're only a rough guide to a shift, since a hole makes its atom's basin swell, and the border between two atoms of one element moves easily. So a species' gain of Bader electrons overstates what the hole draws from the slab, most of all where its atom is bonded to the surface. A bond here is a distance within about 0.4 Å of the sum of two covalent radii.", "scale": "The calculation gives only differences, so each functional is made to match one measured line of each element, which no shift depends on: Si 2p3/2 at 107.1 eV in SiH4 gas (our estimate from the 107.3 eV that Ozaki et al., 2016 give for Si 2p, which we take for the doublet's centre); N 1s at 405.52 eV in NH3 gas (as given by Jana and Herbert, 2023); C 1s at 290.84 eV in CH4 gas (as given by Wang and Chong, 2025); Mo 3d5/2 at 227.9 eV from the Fermi level in molybdenum (as given by the X-Ray Data Booklet).", "known_errors": "Our lab check was on faces of metals, clean and with atoms or small molecules. r²SCAN missed 19 measured shifts of the substrate's own top atoms by 0.07 eV on average, or 20% of their mean size (RPBE by 0.06 eV and PBEsol by 0.06 eV), and by 0.1 at most, and had the right sign in 15 of the 15 of 0.2 eV or more. It missed 34 binding energies by 0.20 eV on average, or 0.05% (RPBE by 0.26 eV and PBEsol by 0.27 eV), and by 0.7 at most. In a change of those from one species or surface to another it missed by 0.29 eV, or 23% of the changes' mean size. That met our own marks. It had no case like this one, with such a species on this sort of substrate, so these values' errors may be larger. On the molecules by which we chose the PAW files, r²SCAN's shifts differed on average from those of all-electron PySCF, whose whole core relaxes, by 0.18 eV for Si (7%; 6 molecules; 0.11 eV in the final-state part alone), 0.04 eV for N (1%; 8 molecules; 0.02 eV in the final-state part alone), 0.05 eV for C (1%; 10 molecules; 0.03 eV in the final-state part alone) and 0.17 eV for Mo (3%; 4 molecules; 0.04 eV in the final-state part alone). In tests on Al, Cu or Ru, a line moved by 0.02 eV on average and 0.07 at most with the holes twice as far apart, at the same coverage (6 holes, in PBEsol); by 0.01 eV on average and 0.02 at most with a finer k-mesh (6 holes, in PBEsol); by 0.04 eV on average and 0.14 at most with a cutoff of 600 eV and exact projectors (6 holes, in r²SCAN). At the top of a tall species the holes' distance moved one by 0.11 eV. No thicker slab of a metal was tested. No shift of a surface species from a free molecule was checked against measurements, and such a one also has the error of the face's vacuum level. The lines are for this coverage, and include the field of the species in the other cells. In three PBEsol tests outside metals, a quarter of the coverage moved a line by 0.14 to 0.37 eV, or 14 to 27% of the species' change to the vacuum level. A line also depends on its structure: bonds 0.02 Å shorter moved one molecule's Hf 4f by 0.22 eV.", "substrate": {"about": "Its own lines are of a hole in a supercell of 64 atoms of the bulk crystal, at the slab's calculated lattice. The scales' crystals have lattices of their own, so even a pure metal's line can differ a little from the one that sets its scale.", "binding_energy_eV": {"Mo 3d5/2": {"r²SCAN": 227.9, "RPBE": 227.9, "PBEsol": 227.9}}, "clean_face's_work_function_eV": {"r²SCAN": 4.63, "RPBE": 4.45, "PBEsol": 4.74}, "work_function_with_the_species_in_r²SCAN_eV": 3.27}, "lines": [{"line": "Si 2p3/2", "atom": "Si1", "which_is": "Si in SiMe3(NHSiMe3), bonded to N and 3 C", "atoms_like_it_with_itself": 2, "bond_lengths_ang": {"N": [1.79], "C": [1.86, 1.87, 1.88]}, "height_over_the_clean_face's_outermost_heavy_atom_ang": 3.6, "doubt": "With a hole in every cell the work function is under 2 eV, so the species probably draws too many electrons. In one such test, putting the holes twice as far apart cut those by 30%, and the line by 0.11 eV.", "binding_energy_eV": {"r²SCAN": 101.28, "RPBE": 101.21, "PBEsol": 101.14}, "shifts": [{"from": "free SiMe3(NHSiMe3)'s Si bonded to N and 3 C", "eV": {"r²SCAN": 0.01, "RPBE": -0.15, "PBEsol": 0.0}, "initial-state_part_in_r²SCAN_eV": 1.87, "final-state_part_in_r²SCAN_eV": -1.86}], "in_r²SCAN": {"bader_charge_without_and_with_the_hole_e": [2.85, 2.08], "species'_gain_of_bader_electrons_with_the_hole": 0.45, "correction_for_the_hole's_images_already_included_eV": -0.07}}, {"line": "N 1s", "atom": "N2", "which_is": "N in SiMe3(NHSiMe3), bonded to H and 2 Si, and to Mo of the surface", "atoms_like_it_with_itself": 1, "bond_lengths_ang": {"H": [1.03], "Si": [1.79, 1.79], "surface Mo": [2.61]}, "height_over_the_clean_face's_outermost_heavy_atom_ang": 2.8, "binding_energy_eV": {"r²SCAN": 398.49, "RPBE": 398.45, "PBEsol": 398.5}, "shifts": [{"from": "free SiMe3(NHSiMe3)'s N bonded to H and 2 Si", "eV": {"r²SCAN": 0.01, "RPBE": -0.12, "PBEsol": 0.05}, "initial-state_part_in_r²SCAN_eV": 2.44, "final-state_part_in_r²SCAN_eV": -2.43}], "in_r²SCAN": {"bader_charge_without_and_with_the_hole_e": [-1.93, -1.6], "species'_gain_of_bader_electrons_with_the_hole": 0.48, "correction_for_the_hole's_images_already_included_eV": -0.04}}, {"line": "C 1s", "atom": "C3", "which_is": "C in SiMe3(NHSiMe3), bonded to 3 H and Si, and to Mo of the surface", "atoms_like_it_with_itself": 2, "bond_lengths_ang": {"H": [1.09, 1.11, 1.12], "Si": [1.87], "surface Mo": [2.69]}, "height_over_the_clean_face's_outermost_heavy_atom_ang": 2.8, "binding_energy_eV": {"r²SCAN": 284.08, "RPBE": 284.09, "PBEsol": 284.07}, "shifts": [{"from": "free SiMe3(NHSiMe3)'s C bonded to 3 H and Si", "eV": {"r²SCAN": -0.94, "RPBE": -1.08, "PBEsol": -0.88}, "initial-state_part_in_r²SCAN_eV": 1.84, "final-state_part_in_r²SCAN_eV": -2.78}], "in_r²SCAN": {"bader_charge_without_and_with_the_hole_e": [-0.79, -1.49], "species'_gain_of_bader_electrons_with_the_hole": 0.48, "correction_for_the_hole's_images_already_included_eV": -0.02}}, {"line": "C 1s", "atom": "C4", "which_is": "C in SiMe3(NHSiMe3), bonded to 3 H and Si", "atoms_like_it_with_itself": 4, "bond_lengths_ang": {"H": [1.09, 1.09, 1.09], "Si": [1.87]}, "height_over_the_clean_face's_outermost_heavy_atom_ang": 4.8, "doubt": "With a hole in every cell the work function is under 2 eV, so the species probably draws too many electrons. In one such test, putting the holes twice as far apart cut those by 30%, and the line by 0.11 eV. The hole draws much of an electron from the slab, although it lies over 4 Å above the surface. That state may be weak in a spectrum, whose main line would then lie higher.", "binding_energy_eV": {"r²SCAN": 285.08, "RPBE": 285.06, "PBEsol": 285.0}, "shifts": [{"from": "free SiMe3(NHSiMe3)'s C bonded to 3 H and Si (the one at 289.51 eV in r²SCAN, 1.87 Å from its heavy neighbour)", "eV": {"r²SCAN": 0.2, "RPBE": 0.04, "PBEsol": 0.18}, "initial-state_part_in_r²SCAN_eV": 1.63, "final-state_part_in_r²SCAN_eV": -1.43}], "in_r²SCAN": {"bader_charge_without_and_with_the_hole_e": [-0.79, -1.41], "species'_gain_of_bader_electrons_with_the_hole": 0.5, "range_of_the_like_atoms'_initial-state_shifts_from_this_one_eV": [-0.13, 0.07], "correction_for_the_hole's_images_already_included_eV": -0.13}}, {"line": "Mo 3d5/2", "atom": "Mo5", "which_is": "surface Mo bonded to 10 Mo, and to N of the species", "atoms_like_it_with_itself": 1, "bond_lengths_ang": {"Mo": "2.73 to 3.18", "species N": [2.61]}, "height_over_the_clean_face's_outermost_heavy_atom_ang": 0.1, "binding_energy_eV": {"r²SCAN": 227.81, "RPBE": 227.78, "PBEsol": 227.8}, "shifts": [{"from": "the substrate's own line", "eV": {"r²SCAN": -0.09, "RPBE": -0.11, "PBEsol": -0.09}, "initial-state_part_in_r²SCAN_eV": 0.08, "final-state_part_in_r²SCAN_eV": -0.17}], "in_r²SCAN": {"bader_charge_without_and_with_the_hole_e": [0.1, -0.32], "correction_for_the_hole's_images_already_included_eV": 0.0}}, {"line": "Mo 3d5/2", "atom": "Mo6", "which_is": "surface Mo bonded to 10 Mo, and to C of the species", "atoms_like_it_with_itself": 2, "bond_lengths_ang": {"Mo": "2.69 to 3.15", "species C": [2.64]}, "height_over_the_clean_face's_outermost_heavy_atom_ang": 0.1, "binding_energy_eV": {"r²SCAN": 227.72, "RPBE": 227.71, "PBEsol": 227.72}, "shifts": [{"from": "the substrate's own line", "eV": {"r²SCAN": -0.17, "RPBE": -0.19, "PBEsol": -0.18}, "initial-state_part_in_r²SCAN_eV": -0.03, "final-state_part_in_r²SCAN_eV": -0.14}], "in_r²SCAN": {"bader_charge_without_and_with_the_hole_e": [0.06, -0.37], "correction_for_the_hole's_images_already_included_eV": 0.0}}], "agreement_of_the_functionals": {"shifts_whose_sign_they_agree_on": 2, "shifts_whose_sign_they_disagree_on": 0, "other_shifts_within_0.1_eV_of_zero_in_one_or_more": 4, "their_mean_span": "0.12 eV, or 52% of the shifts' mean size"}, "clean_face's_top_atoms'_binding_energies_in_r²SCAN_eV": ["Mo bonded to 10 Mo, 0.0 Å deep: 227.71", "Mo bonded to 14 Mo, 2.1 Å deep: 228.03"], "structure": {"about": "In Å, with z along the outward normal. The atoms with lines are numbered, and the rest of the species and the slab's nearest atoms follow.", "cell_ang": [[10.891, 0.0, 0.0], [-3.63, 10.268, 0.0], [0.0, 0.0, 23.0]], "atoms": ["Si1 0.00 0.00 0.00", "N2 -1.38 -0.80 -0.82", "C3 0.39 1.63 -0.83", "C4 -3.47 -1.24 1.24", "Mo5 -1.29 -0.90 -3.44", "Mo6 -3.13 -3.47 -3.52", "Si -2.20 -2.06 0.14", "H -4.19 -0.69 0.62", "H -4.02 -1.99 1.80", "H -3.04 -0.53 1.95", "C -3.14 -3.30 -0.89", "H -3.90 -2.79 -1.53", "H -3.70 -4.00 -0.27", "H -2.41 -3.91 -1.47", "C -0.94 -3.08 1.06", "H -0.39 -2.56 1.84", "H -0.22 -3.52 0.37", "H -1.48 -3.91 1.54", "C -0.42 0.46 1.77", "C 1.51 -1.09 -0.03", "H -0.47 2.05 -1.38", "H 1.28 1.49 -1.49", "H 0.71 2.40 -0.12", "H -1.24 1.18 1.80", "H -0.69 -0.39 2.41", "H 0.45 0.94 2.21", "H 2.41 -0.46 0.04", "H 1.60 -1.66 -0.97", "H 1.54 -1.81 0.78", "H -2.08 -0.08 -1.05", "Mo 0.51 1.70 -3.52", "Mo -4.03 -4.75 -5.71", "Mo -2.21 -2.17 -5.71", "Mo 1.43 -0.91 -3.60", "Mo -0.38 -3.48 -3.60", "Mo -5.87 -3.45 -3.60", "Mo -2.20 -6.05 -3.59", "Mo -0.40 0.39 -5.70", "Mo -2.24 1.69 -3.61", "Mo -4.05 -0.87 -3.61", "Mo -4.00 -8.59 -3.60", "Mo -1.31 -4.74 -5.71", "Mo -4.93 -2.18 -5.72", "Mo -7.67 -6.01 -3.60", "Mo -4.94 -6.03 -3.59", "Mo 0.50 -2.17 -5.70", "Mo -3.11 0.38 -5.70", "Mo -8.57 -3.46 -3.58"]}, "run_times": ["the ground state of a slab in VASP, in PBEsol and then RPBE and then r²SCAN (92 atoms): 2,440 s on 16 vCPUs (AMD EPYC).", "a core hole of a slab in VASP, in PBEsol and then RPBE and then r²SCAN, 6 runs (92 atoms): 2,303 to 3,875 s each on 16 vCPUs (AMD EPYC, Intel Xeon)."]}